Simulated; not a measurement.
{"material": "amorphous Hf₂Si₂O₅N₂", "defect": "N in place of O", "method": "These results are calculated by density functional theory, in the hybrid HSE06 unless a key names another functional. The film is modelled by 6 periodic cells, with no surface, which were chosen from 12 for a low energy, a wide gap and few dangling bonds. First the learned potential PET-MAD-S 1.6 quenched them from the melt at about 70 K/ps, with springs to keep hot anions from pairing. r²SCAN then aged each by keeping whichever of over 100 local disturbances lowered it, and r²SCAN+rVV10 relaxed it to zero stress. Plain r²SCAN then relaxed its atoms once more. Each site is a random O atom of a cell. The film only relaxes about the defect, and isn't melted or annealed with it, so an impurity that was there during growth may be bonded otherwise. Our plane-wave PAW DFT code relaxed each charge at fixed volume and spin, first in r²SCAN (500 eV) from distorted starts and from the neighbouring charges' structures, and then in HSE06 (450 eV) from the best of those, at Γ. Spin–orbit coupling and zero-point motion are left out. Charged cells have Kumagai and Oba's correction, and vertical levels that of Gake et al., both in our own code, with the film's dielectric constants from perturbation theory in r²SCAN, at Γ in one to three of its cells.", "known_error": "In our tests, mostly on vacancies, H and main-group guests in oxides and nitrides, a site's thermodynamic level in HSE06 moved by 0.05 eV in VASP at the same structures (root mean square), by 0.2 in a cell four times as large, and by 0.2 with 60% more starts, which moved a mean of six sites by 0.1. Most hardly moved, and a few by 1 eV or more. Those starts moved HSE06's vertical levels by 0.4 eV, and formation energies in both HSE06 and r²SCAN by 0.2, apart from two sites in Si₃N₄. Where we compared them, HSE06's gaps of such cells lay from about 1.5 eV under measured ones (SiO₂ and AlN) to about 1 over (Nb₂O₅), so whether a level near an edge is in a real film's gap isn't settled.", "check_against_measurements": "We found no measured level of an identified defect in an amorphous nitride. In HSE06, eleven vertical levels in amorphous oxides were 0.9 eV from measured absorption, photoemission and detrapping energies (root mean square), which misses our bar of 0.6, though an absorption also has the attraction that these leave out. The error in a change was 1.2 eV, against 2.1 for predicting none. HSE06's thermodynamic levels in two silicate glasses failed against redox potentials in melts: under 80% of pairs were in order, and changes were worse than predicting none. A melt compensates each charge and these cells don't, and the errors follow the defect's charge, by about 1 eV for each unit.", "definitions": "A level is the Fermi level at which two relaxed charges are equal in energy, whatever barrier lies between them. A vertical level keeps the atoms of its first charge, and has no attraction between electron and hole. Each method's edges are its own highest filled and lowest empty levels of the same cell with nothing added. They can be tail states, and they and the film's own traps can lie on the miscoordinated atoms that a fast quench leaves. U is the level at which a charge gains an electron less that at which it loses one. It is given only at sites where every carrier is on or beside the defect, so its mean needn't be the difference of the mean levels. A carrier counts as spread if under about half of it lies in a sphere of 15 atoms' volume. So small a cell can't hold a shallow, hydrogen-like state. A state with no unpaired electron is spin-restricted. Each method has its own state of each charge, which is the lowest that it found, except that one with a spread carrier has to be 0.7 eV lower to count, and one with a carrier trapped elsewhere 0.5 eV. Charges that weren't tried can be lower, as the film itself can trap further carriers. A bond is any contact within 0.45 Å of the covalent radii's sum that no third atom bridges at over 80°. Formation energies have the Fermi level at the method's own valence edge, and exchange atoms with N₂ molecules and O₂ molecules. They leave out what the glass itself gained, where undoing the defect shows a gain. An atom's spin or share is that in its Voronoi cell.", "charges_tried": ["+1", "0", "−1"], "site": "6 of 6", "place_angstrom": [0.35, 7.68, 2.18], "bonds_of_the_O_that_was_there_in_r2scan": "Si at 1.63, Si at 1.65 Å", "the_host_cells_atoms_by_number_of_bonds_in_r2scan": {"Hf": {"5": 5, "6": 11, "7": 4}, "N": {"3": 12, "4": 8}, "O": {"2": 18, "3": 31, "4": 1}, "Si": {"4": 18, "5": 2}}, "structure_before_relaxing_made_from_the_r2scan_host": {"lattice_angstrom": [[11.024, -0.077, -0.093], [-0.079, 11.324, 0.432], [-0.09, 0.417, 10.899]], "positions_angstrom": {"Hf1": [6.09, 1.53, 8.98], "Hf2": [8.43, 10.49, 3.09], "Hf3": [1.58, 3.59, 2.9], "Hf4": [5.06, 10.51, 1.46], "Hf5": [4.3, 9.34, 9.01], "Hf6": [10.62, 0.95, 1.78], "Hf7": [9.83, 2.17, 5.11], "Hf8": [8.04, 10.81, 10.85], "Hf9": [10.64, 4.67, 10.72], "Hf10": [9.04, 4.27, 2.69], "Hf11": [8.97, 3.08, 8.25], "Hf12": [4.2, 6.08, 1.06], "Hf13": [1.22, 7.35, 8.74], "Hf14": [5.39, 2.86, 1.69], "Hf15": [4.66, 0.62, 5.71], "Hf16": [7.58, 7.58, 1.77], "Hf17": [5.88, 6.02, 4.32], "Hf18": [6.83, 9.03, 6.54], "Hf19": [0.62, 0.16, 7.28], "Hf20": [3.32, 4.26, 9.53], "N21": [4.47, 4.18, 0.36], "N22": [9.35, 8.42, 0.52], "N23": [6.38, 4.64, 5.89], "N24": [2.34, 3.89, 4.8], "N25": [6.11, 8.58, 8.34], "N26": [2.77, 8.55, 7.94], "N27": [10.35, 4.59, 8.78], "N28": [3.22, 1.87, 6.71], "N29": [10.28, 10.21, 2.36], "N30": [0.1, 7.03, 10.56], "N31": [4.55, 11.36, 8.29], "N32": [3.53, 11.46, 4.35], "N33": [8.59, 0.63, 0.89], "N34": [2.95, 11.33, 1.57], "N35": [6.99, 7.4, 5.27], "N36": [7.08, 9.57, 1.71], "N37": [0.62, 6.29, 7.1], "N38": [1.99, 0.59, 9.16], "N39": [8.11, 6.02, 3.23], "N40": [8.09, 1.12, 8.86], "O41": [8.86, 3.36, 10.31], "O42": [8.59, 8.53, 3.56], "O43": [5.82, 3.94, 3.45], "O44": [9.76, 11.42, 6.86], "O45": [5.31, 10.02, 5.45], "O46": [4.89, 7.45, 10.23], "O47": [0.99, 9.53, 0.45], "O48": [0.25, 1.16, 10.98], "O49": [2.34, 5.95, 9.48], "O50": [0.98, 5.07, 1.56], "O51": [7.14, -0.26, 6.49], "O52": [7.63, 3.17, 1.69], "O53": [4.08, 6.22, 5.09], "O54": [8.42, 1.95, 6.56], "O55": [4.57, 9.25, 2.95], "O56": [1.57, 3.82, 7.44], "O57": [10.68, 3.61, 3.78], "O58": [8.69, 10.21, 8.87], "O59": [9.91, 6.76, 5.06], "O60": [10.83, 1.75, 8.39], "O61": [9.41, 0.84, 3.57], "O62": [9.27, 7.57, 8.9], "O63": [6.63, 5.94, 8.47], "O64": [1.45, 6.4, 4.51], "O65": [0.75, 8.58, 5.9], "O66": [3.11, 8.83, 5.13], "O67": [4.48, 4.62, 7.97], "O68": [5.93, 1.95, 5.16], "O69": [1.47, 3.31, 10.19], "O70": [11.08, 9.4, 8.26], "O71": [7.42, 7.37, 10.6], "O72": [0.76, 1.85, 5.85], "O73": [6.83, 3.38, 8.17], "O74": [10.47, 2.99, 1.45], "O75": [3.44, 2.48, 2.37], "O76": [6.36, 2.54, 10.73], "O77": [8.83, 8.86, 6.69], "O78": [1.34, 1.47, 2.88], "O79": [6.04, 11.15, 10.55], "O80": [9.16, 5.91, 11.56], "O81": [8.17, 3.26, 4.29], "O82": [3.55, 10.05, 10.79], "O83": [10.08, 3.82, 6.45], "O84": [5.72, 6.71, 2.21], "O85": [4.07, 2.23, 9.29], "O86": [5.6, 0.86, 1.91], "O87": [3.16, 5.25, 2.84], "O88": [2.58, 7.16, 0.89], "O89": [2.0, 10.73, 6.64], "Si90": [8.4, 0.37, 7.3], "Si91": [9.38, 7.33, 10.55], "Si92": [3.4, 1.16, 8.24], "Si93": [4.08, 9.84, 4.34], "Si94": [0.16, 4.71, 7.44], "Si95": [0.42, 7.02, 5.6], "Si96": [2.19, 9.13, 6.43], "Si97": [6.04, 4.7, 7.55], "Si98": [2.03, 2.91, 6.14], "Si99": [2.28, 10.51, 0.27], "Si100": [2.82, 5.51, 4.44], "Si101": [0.88, 1.87, 9.71], "Si102": [1.08, 6.67, 1.13], "Si103": [9.5, 8.98, 8.13], "Si104": [6.31, 7.25, 9.37], "Si105": [10.78, 8.97, 1.37], "Si106": [2.92, 0.9, 2.57], "Si107": [7.98, 2.14, 0.44], "Si108": [8.48, 7.16, 4.46], "Si109": [6.6, 3.36, 4.82], "N110": [0.35, 7.68, 2.18]}}, "gap_in_hse06_ev": 4.27, "gap_in_r2scan_ev": 3.34, "levels": [{"charges": "+1/0", "above_valence_edge_in_hse06_ev": 1.64, "below_conduction_edge_in_hse06_ev": 2.64, "above_valence_edge_in_r2scan_ev": 0.86}, {"charges": "0/−1", "above_valence_edge_in_hse06_ev": 1.87, "below_conduction_edge_in_hse06_ev": 2.41, "above_valence_edge_in_r2scan_ev": 1.25}], "vertical_levels": [{"from_charge": "0", "to_charge": "−1", "above_valence_edge_in_hse06_ev": 3.02, "below_conduction_edge_in_hse06_ev": 1.26}, {"from_charge": "−1", "to_charge": "0", "above_valence_edge_in_hse06_ev": 0.73, "below_conduction_edge_in_hse06_ev": 3.54}], "u_by_charge_in_hse06_ev": {"0": 0.23}, "states_in_hse06": [{"charge": "+1", "unpaired_electrons": 0, "carriers": "on or beside the defect", "lowest_of_the_charges_tried_at_fermi_levels": "below 1.64 eV", "formation_energy_in_hse06_ev": 3.56, "formation_energy_in_r2scan_ev": 4.22, "correction_included_in_hse06_ev": 0.09, "bonds_of_the_added_N": "N at 1.59, Si at 1.71, Si at 1.75 Å", "new_bonds_between_anions": ["N22–N110 at 1.59 Å"], "other_minima": [{"uncorrected_energy_over_this_in_hse06_ev": 0.89, "unpaired_electrons": 2, "carriers": "some trapped elsewhere in the film"}], "unpaired_electrons_tried_in_either_method": [0, 2], "starts": {"HSE06": 2, "r²SCAN": 16}, "largest_force_ev_per_angstrom": 0.044, "relaxed_positions_of_atoms_that_moved_over_0.15_angstrom": {"Hf1": [5.99, 1.68, 8.97], "Hf7": [9.89, 2.24, 4.99], "Hf8": [7.85, 11.01, 10.79], "Hf9": [10.71, 4.49, 10.65], "N22": [9.66, 7.77, 1.03], "N30": [0.13, 6.78, 10.48], "N40": [7.9, 0.93, 8.53], "O41": [8.87, 3.25, 10.2], "O42": [8.46, 8.62, 3.64], "O45": [5.11, 9.87, 5.61], "O50": [1.03, 4.9, 1.51], "O51": [7.06, -0.21, 6.09], "O54": [8.32, 2.12, 6.34], "O58": [9.02, 9.85, 9.76], "O62": [9.31, 7.43, 8.97], "O65": [0.67, 8.55, 6.02], "O66": [2.89, 8.85, 5.02], "O74": [10.34, 2.91, 1.39], "O77": [8.68, 9.12, 7.13], "O79": [5.87, 11.38, 10.61], "O80": [9.16, 5.64, 11.49], "O88": [2.47, 7.12, 1.04], "Si90": [8.2, 0.57, 6.89], "Si91": [9.41, 7.05, 10.59], "Si102": [1.0, 6.51, 1.09], "Si103": [9.48, 8.97, 8.5], "N110": [-0.13, 7.45, 2.04]}}, {"charge": "0", "unpaired_electrons": 1, "carriers": "on or beside the defect", "lowest_of_the_charges_tried_at_fermi_levels": "above 1.64 eV and below 1.87 eV", "formation_energy_in_hse06_ev": 5.19, "formation_energy_in_r2scan_ev": 5.09, "bonds_of_the_added_N": "Si at 1.72, Si at 1.73 Å", "atoms_with_most_spin": [{"atom": "N110", "spin": 0.83}], "unpaired_electrons_tried_in_either_method": [1], "starts": {"HSE06": 1, "r²SCAN": 11}, "largest_force_ev_per_angstrom": 0.041, "relaxed_positions_of_atoms_that_moved_over_0.15_angstrom": {"O50": [1.05, 4.98, 1.46], "N110": [0.23, 7.58, 2.24]}}, {"charge": "−1", "unpaired_electrons": 0, "lowest_of_the_charges_tried_at_fermi_levels": "above 1.87 eV", "formation_energy_in_hse06_ev": 7.06, "formation_energy_in_r2scan_ev": 6.34, "correction_included_in_hse06_ev": 0.14, "bonds_of_the_added_N": "Si at 1.64, Si at 1.65 Å", "unpaired_electrons_tried_in_either_method": [0], "starts": {"HSE06": 1, "r²SCAN": 8}, "largest_force_ev_per_angstrom": 0.026, "relaxed_positions_of_atoms_that_moved_over_0.15_angstrom": {"N110": [0.31, 7.61, 2.31]}}]}